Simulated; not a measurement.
{"formula": "AgInGeSe4", "space_group": "I-4", "property": "Pockels effect", "method": {"name": "r²SCAN perturbation theory for χ⁽²⁾, the Raman tensors and the Born charges, and r²SCAN+rVV10 finite displacements for the vibrations at Γ, in a clamped cell at 0 K and at low optical frequency", "program": "The DFT code, with our own scripts for combining those by Veithen, Gonze and Ghosez's formula", "known_error": "In our tests on three crystals whose gaps in r²SCAN are under 1.5 eV, CdSe's r was 0.9 times the measured one, GaAs's 1.4 times, and CuCl's had the wrong sign."}, "notes": ["r is in Voigt's notation, with x, y and z along a, b and c. Symmetry gives the entries that aren't listed, and all change sign in the inverted crystal.", "Each largest value is over all polarisations of the light and directions of the field. The field's sense, which isn't given, is the one that makes r positive, and its parts' signs follow that.", "A field E changes the refractive index n by −n³rE/2.", "The remaining notes are on the crystal's structure and ground state.", "r²SCAN+rVV10 puts Cu's and Ag's filled d levels too high, so such a compound's gap is typically 0.6 to 1.1 eV too narrow, and can close."], "values": {"largest_r_pm_per_V": 6.58, "largest_n3r_pm_per_V": 145, "largest_n3r_over_the_permittivity_along_the_field_pm_per_V": 13.7, "of_the_largest_r": {"light_polarised": "at θ = 52° from z and φ = −30° from x", "field": "at θ = 60° from z and φ = −29° from x", "electrons_part_pm_per_V": 5.38, "ions_part_pm_per_V": 1.2, "clamped_permittivity_along_the_field": 10.7, "vibrations_that_give_most": [{"frequency_cm-1": 140, "part_pm_per_V": 0.63, "kinetic_energy": "63% on Se and 34% on Ag"}, {"frequency_cm-1": 46, "part_pm_per_V": 0.51, "kinetic_energy": "45% on Ag, 37% on Se and 18% on In"}, {"frequency_cm-1": 264, "part_pm_per_V": -0.35, "kinetic_energy": "60% on Ge and 39% on Se"}]}, "r_pm_per_V": {"r41": -5.07, "r63": -4.6, "r51": 2.97, "r13": 2.61}, "electrons_parts_pm_per_V": {"r41": -3.94, "r63": -3.93, "r51": 2.53, "r13": 2.53}, "ions_parts_pm_per_V": {"r41": -1.13, "r63": -0.67, "r51": 0.43, "r13": 0.08}, "refractive_indices_for_light_polarised": {"across c": 2.808, "along c": 2.804}}, "structure": {"cell": {"a": 5.772, "c": 10.904}, "sites": [["Ag", "2a", 0, 0, 0], ["In", "2c", 0, 0.5, 0.25], ["Ge", "2b", 0, 0, 0.5], ["Se", "8g", 0.2012, 0.2572, 0.6324]], "relaxed_in": "r²SCAN+rVV10", "starting_structure": "a calculated one from the Materials Project"}, "ground_state": {"method": "r²SCAN+rVV10", "program": "dft", "energy_above_hull_meV_per_atom": 0, "magnetic_order": "none"}, "notes_on_the_results": {"notes": ["The electrons' response keeps r²SCAN's own gap, which is about 1.4 eV on its k-mesh, though a mesh can miss the band edges. The cell is clamped, as above its acoustic resonances, so the part that a piezoelectric strain adds is left out.", "The product n³r is largest for about the same light and field as r.", "The ratio of n³r to the clamped permittivity along the field is largest for about the same light and field as r."]}, "run_times": {"this_property": ["r²SCAN DFPT Raman tensors and χ⁽²⁾ with their ground state (7 atoms, 4×4×4 k-mesh, 9×9×9 k-mesh for the density and further k-points of its own for the field's response): 7.2 min on 16 vCPUs (AMD EPYC).", "r²SCAN+rVV10 finite-difference Γ-point phonons with their ground state (7 atoms, 128 k-points): 49 s on 16 vCPUs (AMD EPYC).", "r²SCAN DFPT permittivity and Born charges with their ground state (7 atoms, 128 k-points, 432-point k-mesh for the density and further k-points of its own for the field's response): 40 s on 16 vCPUs (AMD EPYC).", "Together these used 2.3 vCPU-hours."]}}